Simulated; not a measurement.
{"formula": "Ba6Ga2O", "space_group": "P2_1/c", "property": "electric field gradients and quadrupole couplings", "method": {"name": "r²SCAN", "program": "dft", "known_error": "In our tests on 74 crystals, none a known magnet or with a U, 83 quadrupole couplings lay typically 10% from the measured ones, but small ones can be far off, and in four salts with nearly degenerate d orbitals Fe's Mössbauer splittings were mostly 1.6 to 3 times too large."}, "notes": ["The gradients are for atoms at rest. Vzz is the tensor's principal value of largest size. A coupling is the size of eQVzz/h, for the isotope's tabulated quadrupole moment Q (Stone, IAEA, INDC(NDS)-0833, 2021). A site's number counts its element's sites in the structure's order.", "The gradients are those of the magnetic state, whose order, uneven filling of the orbitals or slight distortion can give a site a gradient or an asymmetry that the structure's symmetry forbids. Where it makes a site's atoms differ, the largest is given. An NQR line leaves out the hyperfine field of that order, which would split it.", "The remaining notes are on the crystal's structure and ground state.", "r²SCAN can give a metal moments that are too large, or that the real one lacks, and can choose the wrong order."], "caution": "Some of these results are doubtful; see the notes after them.", "values": {"sites": {"Ba1": {"Vzz_1e21_V_per_m2": 6.49, "asymmetry": 0.89, "isotope": "137Ba", "quadrupole_coupling_size_MHz": 37.1, "highest_NQR_line_MHz": 20.8}, "Ba2": {"Vzz_1e21_V_per_m2": 8.38, "asymmetry": 0.52, "isotope": "137Ba", "quadrupole_coupling_size_MHz": 47.8, "highest_NQR_line_MHz": 25.0}, "Ba3": {"Vzz_1e21_V_per_m2": 5.7, "asymmetry": 0.57, "isotope": "137Ba", "quadrupole_coupling_size_MHz": 32.5, "highest_NQR_line_MHz": 17.1}, "Ga": {"Vzz_1e21_V_per_m2": 2.77, "asymmetry": 0.52, "Vzz_axis": "at 32° to its shortest bond (to Ba)", "isotope": "69Ga", "quadrupole_coupling_size_MHz": 11.5, "highest_NQR_line_MHz": 5.98}, "O": {"Vzz_1e21_V_per_m2": -0.39, "asymmetry": 0.48, "isotope": "17O", "quadrupole_coupling_size_MHz": 0.242, "highest_NQR_line_MHz": 0.07}}}, "structure": {"cell": {"a": 7.72, "b": 8.075, "c": 13.543, "beta": 124.61}, "sites": [["Ba", "4e", 0.1327, 0.0209, 0.2356], ["Ba", "4e", 0.2392, 0.7153, 0.0518], ["Ba", "4e", 0.3389, 0.1908, 0.054], ["Ga", "4e", 0.2729, 0.0652, 0.7483], ["O", "2a", 0, 0, 0]], "relaxed_in": "r²SCAN", "starting_structure": "a calculated one from the Alexandria database"}, "ground_state": {"method": "r²SCAN", "program": "dft", "energy_above_hull_meV_per_atom": 17, "magnetic_order": "ferromagnetic", "kind_of_order_is_decided_in_this_method": false}, "notes_on_the_results": {"notes": ["At Ga, a coarser mesh of k-points changes the gradient by 5%.", "By Löwdin's projections, Ga's p orbital along the axis of Vzz holds 0.76 electrons, and the two across it 0.81 each on average. These counts move charge from anions to cations, so they compare only between sites with like neighbours, and to about 0.03 electron. In our tests an imbalance of under 0.2 electron followed the gradient poorly.", "At Ba1, Ba2, Ba3 and O, a coarser mesh of k-points may change the gradient by up to a quarter, or by 0.04 × 10²¹ V/m² where it is small.", "Where the asymmetry is near 1, Vzz's sign and axis say little.", "The remaining notes are on the crystal's structure and ground state.", "The magnetic order is undecided, since no order with opposed spins was tried."]}, "run_times": {"this_property": ["r²SCAN single point with electric field gradients, 2 runs (18 atoms, spin-polarised): 1.9 min (140 k-points) and 3.2 min (294 k-points) on 16 vCPUs (AMD EPYC).", "r²SCAN single point (18 atoms, 140 k-points, spin-polarised): 1.9 min on 16 vCPUs (AMD EPYC).", "Together these used 1.8 vCPU-hours."]}}